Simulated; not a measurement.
{"formula": "Ga2SbAs", "space_group": "P-4m2", "property": "point defect", "of": {"defect": "Sb vacancy"}, "method": {"name": "DD-RSH-CAM supercell at one k-point, with the atoms held where r²SCAN+rVV10 left them after a search in PBEsol, and corrected for its size", "program": "Our DFT code for the hybrid's energies, with VASP 6.6.1 for the search and the defect's orbitals, our DFT code for the band gap and the permittivities, and pydefect 0.10.1 for the correction", "known_error": "Seven anion vacancies' levels were 0.2 eV from measured ones on average. Those checks against measurement, and any on this hybrid's levels in the notes, took its energies from VASP, and weren't repeated with our DFT code's, which are used here."}, "notes": ["Charges from +3 to −3 were calculated, in a supercell of 48 atoms whose images lie 11.0 Å apart. There, at one mean-value k-point, away from Γ, VASP relaxed 19 defect structures with PBEsol, and then, with r²SCAN+rVV10, the best at each charge that the defect held. A relaxation stops, often at its first step in the second functional, once it is predicted to gain under 4 meV more in the first or 8 meV in the second, and that gain is counted. One that runs out of steps may have up to 50 meV left. The size correction (after Kumagai and Oba) uses a static permittivity of 15.9. Across a direct gap of only 0.32 eV that permittivity may be too large, and so the correction too small.", "The remaining notes are on the crystal's structure and ground state.", "The ground state's two gaps alone don't show whether spin–orbit coupling has inverted the bands.", "With spin–orbit coupling a gap in r²SCAN+rVV10 is usually too narrow, unless the bands are inverted, so it needn't be nearer the real one than the gap without."], "caution": "Some of these results are doubtful; see the notes after them.", "structure": {"cell": {"a": 4.157, "c": 5.88}, "sites": [["Ga", "2g", 0, 0.5, 0.2672], ["Sb", "1a", 0, 0, 0], ["As", "1c", 0.5, 0.5, 0.5]], "relaxed_in": "r²SCAN+rVV10", "starting_structure": "an ordered model of a disordered alloy, made by putting other elements into a structure from the Materials Project or the Crystallography Open Database and relaxing it with the learned potential PET-OMat"}, "values": {"host_band_gap_eV": 0.69, "stable_charges": [1, -1], "further_charges_may_be_stable": true, "transition_levels": [{"charges": "+1/-1", "above_valence_band_eV": 0.04, "below_conduction_band_eV": 0.65}]}, "ground_state": {"method": "r²SCAN+rVV10", "program": "our DFT code", "energy_above_hull_meV_per_atom": 35, "magnetic_order": "none"}, "notes_on_the_results": {"notes": ["VASP then ran DD-RSH-CAM on three of the defect's structures and on the perfect cell, with the atoms held. Those are the states that were stable in r²SCAN or might become so, and the hybrid hasn't tested any other charge. The valence-band top is the perfect cell's highest level, moved by r²SCAN's step from its k-point to the true top, and the gap of 0.7 eV is DD-RSH-CAM's by our DFT code. These values leave out spin–orbit coupling, which narrows the ground state's gap by 0.18 eV. DD-RSH-CAM's share of exact exchange falls from 100% at short range to 7% at long range, which is the inverse of the crystal's electronic permittivity, and is half way between at 0.4 Å. Our DFT code then ran each of VASP's DD-RSH-CAM supercells again, with its own PAW files, starting from VASP's spins, and sought no other spin. The hybrid's energies and forces, the potentials for its size corrections and the perfect cell's levels are all our DFT code's. VASP's runs give only the shapes and heights of the defect's orbitals, which decide whether a state counts, and the atoms' shares of the spin.", "As the Fermi level rises through the gap, the defect's charge goes from +1 to −1. (+1/−1) lies 0.04 eV above the valence-band top and 0.65 eV below the conduction-band bottom. It takes more than one electron at once, but there the charge 0 lies 0.02 eV higher by a hydrogen-like estimate, so near that a negative U isn't shown.", "Counting from the valence-band top, the study from r²SCAN+rVV10's energies, in HSE06's gap of 0.7 eV, has (+1/−1) at 0.03 eV. That puts (+1/−1) 0.64 eV below HSE06's conduction-band bottom.", "At a charge of +1, its 4 nearest Ga (at first 2.61 Å away) move by up to 0.4 Å outwards and 0.5 Å inwards. At a charge of −1, its 4 nearest Ga (at first 2.61 Å away) move about 0.45 Å inwards.", "The level (+1/−1) lies so near the valence-band top that the charge +1 may not be stable.", "The remaining notes are on the crystal's structure and ground state.", "In r²SCAN+rVV10, a gap as narrow as this crystal's is often half the real one, or less."]}, "run_times": {"this_property": ["Our DFT code, r²SCAN DFPT permittivity and Born charges with their ground state (4 atoms, 392 k-points, 4,400-point k-mesh for the density and further k-points of its own for the field's response): 1.7 min on 4 vCPUs (AMD EPYC).", "Our DFT code, RPA@r²SCAN dielectric matrix at one q-point with its ground state (4 atoms, 4 k-points, 912 empty bands, 150 eV screening cutoff): 7 s on 16 vCPUs (AMD EPYC).", "Our DFT code, DD-RSH-CAM single point (4 atoms, 245 k-points): 32 s on 16 vCPUs (AMD EPYC).", "Our DFT code, DD-RSH-CAM's screened stand-in single point with band energies (4 atoms, 245 k-points, bands at 3 k-points): 53 s on 16 vCPUs (AMD EPYC).", "Our DFT code, r²SCAN single point, 2 runs (4 atoms): 5 s (96 k-points) and 7 s (392 k-points) on 4 vCPUs (AMD EPYC).", "Our DFT code, r²SCAN single point with band energies, 4 runs (4 atoms): from 7 s (216 k-points, bands at 13 k-points) to 9 s (216 k-points, bands at 138 k-points) on 4 vCPUs (AMD EPYC), summing to 30 s.", "Our DFT code, HSE06 single point with band energies (4 atoms, 245 k-points, bands at 3 k-points): 44 s on 16 vCPUs (AMD EPYC).", "Our DFT code, r²SCAN DFPT Γ-point phonons, permittivity and Born charges with their ground state (4 atoms, 392 k-points, 4,400-point k-mesh for the density and further k-points of its own for the field's response): 47 s on 16 vCPUs (AMD EPYC).", "pydefect, finite-size charge corrections, 26 runs: 2 to 3 s each on 4 vCPUs, summing to 58 s.", "Our DFT code, DD-RSH-CAM single point of a supercell, 4 runs (1 k-point): from 81 s (47 atoms) to 9.7 min (47 atoms, spin-polarised) on 4 vCPUs (Intel Xeon), summing to 16 min.", "Its runs, timed or not, include those on the perfect crystal, and the semilocal search for the defect's structures."]}}